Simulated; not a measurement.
{"formula": "LuPS4", "space_group": "P2_1/c", "property": "large polarons", "method": {"name": "r²SCAN+rVV10, by Fröhlich's model and Feynman's solution of it, from the band masses, the Born charges and the vibrations at Γ, with the response to a field in r²SCAN", "program": "dft", "known_error": "In our tests on six simple semiconductors and halides, the electrons' coupling lay within 20% of the value that follows from measurements in five (listed by Devreese, arXiv:cond-mat/0004497) and was half of it in CuCl (whose measured phonon we took from memory), and holes, edges of d or f bands and compounds of Pb, Bi or Po weren't tested."}, "notes": ["Masses are in electron masses, at the polar phonons' energy from each band edge, and α is the Fröhlich coupling. The model leaves out short-range forces, which can trap a carrier whatever its α.", "The remaining notes are on the crystal's structure and ground state.", "The gap in r²SCAN+rVV10 is typically 20 to 30% too narrow, by our tests."], "values": {"electron_frohlich_coupling": 1.49, "electron_polaron_binding_meV": 47, "electron_polaron_mass_m_e": 1.2, "hole_frohlich_coupling": 1.99, "hole_polaron_binding_meV": 63, "hole_polaron_mass_m_e": 2.6, "mean_longitudinal_polar_phonon_meV": 31}, "structure": {"cell": {"a": 8.128, "b": 6.43, "c": 12.464, "beta": 122.48}, "sites": [["Lu", "4e", 0.0608, 0.1761, 0.1662], ["P", "4e", 0.2009, 0.2272, 0.4661], ["S", "4e", 0.0871, 0.7332, 0.5894], ["S", "4e", 0.2346, 0.5439, 0.8917], ["S", "4e", 0.2547, 0.0522, 0.8696], ["S", "4e", 0.3738, 0.2458, 0.6556]], "relaxed_in": "r²SCAN+rVV10", "starting_structure": "a measured one from the Crystallography Open Database"}, "ground_state": {"method": "r²SCAN+rVV10", "program": "dft", "energy_above_hull_meV_per_atom": 0, "magnetic_order": "none"}, "notes_on_the_results": {"notes": ["ε∞ is 4.97 and ε₀ is 7.89, and 1/ε∞ − 1/ε₀, as a mean over directions, is 0.0709. The longitudinal polar modes that screen most lie between 18 and 76 meV. One mean stands for them only roughly.", "Electrons, at Γ: the conductivity mass is 0.92, and α uses ⟨√m⟩² = 0.95. Summed over the polar modes, α is 1.49, and with a mean phonon of 31 meV the length √(ħ/2mω) is 11.4 Å. The polaron is bound by 46.9 meV, and its mass is 1.2.", "Holes, at Γ: the conductivity mass is 1.5, and α uses ⟨√m⟩² = 1.8. Summed over the polar modes, α is 1.99, and with a mean phonon of 31 meV the length √(ħ/2mω) is 8.3 Å. The polaron is bound by 63.0 meV, and its mass is 2.6. With the band's anisotropy, the coupling is taken to add to the polaron's mass as α = 2.60 would in a round band. By direction and band, the masses run from about 0.93 to 7.5 or more, so one mass stands for them only roughly."]}, "run_times": {"this_property": ["r²SCAN+rVV10 finite-difference Γ-point phonons with their ground state (24 atoms, 36 k-points): 9.8 min on 16 vCPUs (Intel Xeon).", "r²SCAN DFPT permittivity and Born charges with their ground state (24 atoms, 36 k-points, further k-points of its own for the field's response): 66 s on 16 vCPUs (AMD EPYC).", "r²SCAN+rVV10 single point with band energies (24 atoms, 18 k-points, bands at 105 k-points): 44 s on 16 vCPUs (AMD EPYC).", "Together these used 3.1 vCPU-hours."]}}